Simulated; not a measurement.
{"formula": "BiPO4", "space_group": "P2_1/c", "property": "point defect", "of": {"defect": "O vacancy", "site": ["O", "4e", 0.4072, 0.2042, 0.1155]}, "method": {"name": "DD-RSH-CAM supercell at one k-point, with the atoms held where r²SCAN left them after a search in PBEsol, and corrected for its size", "program": "VASP 6.6.1, with our DFT code for the band gap and the permittivities, and pydefect 0.10.1 for the correction", "known_error": "Seven anion vacancies' levels were 0.2 eV from measured ones on average."}, "notes": ["In our tests on nine oxides of Zn, Cd or main-group metals, DD-RSH-CAM's gap was always wider than the measured one, by 0.7 eV on average. So this gap may be too wide, and levels may lie nearer one edge or both than is given.", "The remaining notes are on the crystal's structure and ground state.", "With spin–orbit coupling a gap in r²SCAN is usually too narrow, so it needn't be nearer the real one than the gap without."], "caution": "Some of these results are doubtful; see the notes after them.", "structure": {"cell": {"a": 6.486, "b": 6.966, "c": 8.172, "beta": 126.43}, "sites": [["Bi", "4e", 0.1979, 0.1429, 0.2858], ["P", "4e", 0.315, 0.6623, 0.2018], ["O", "4e", 0.1418, 0.6577, 0.6233], ["O", "4e", 0.1814, 0.5067, 0.2393], ["O", "4e", 0.3542, 0.6014, 0.0376], ["O", "4e", 0.4072, 0.2042, 0.1155]], "relaxed_in": "r²SCAN", "starting_structure": "a calculated one from the Materials Project"}, "values": {"host_band_gap_eV": 6.49, "stable_charges": [2, 0], "further_charges_may_be_stable": true, "transition_levels": [{"charges": "+2/0", "above_valence_band_eV": 4.32, "below_conduction_band_eV": 2.16}]}, "ground_state": {"method": "r²SCAN", "program": "our DFT code", "energy_above_hull_meV_per_atom": 0, "magnetic_order": "none"}, "notes_on_the_results": {"notes": ["Charges from +2 to 0 were calculated, in a supercell of 72 atoms whose images lie 9.5 Å apart. There, at one mean-value k-point, away from Γ, VASP relaxed eight defect structures with PBEsol, and then, with r²SCAN, the best at each charge that the defect held. A relaxation stops, often at its first step in the second functional, once it is predicted to gain under 4 meV more in the first or 8 meV in the second, and that gain is counted. One that runs out of steps may have up to 50 meV left. The size correction (after Kumagai and Oba) uses a static permittivity of 21 to 72 by axis. Of three sites it is on the one that is lowest at a charge of +2, by 0.25 and 1.48 eV in PBEsol. Its other charges were started only there, and on another site its levels may differ. Of the four sites that O has, only three were calculated.", "VASP then ran DD-RSH-CAM on three of the defect's structures and on the perfect cell, with the atoms held. Those are the states that were stable in r²SCAN or might become so, and the hybrid hasn't tested any other charge. The valence-band top is the perfect cell's highest level, moved by r²SCAN's step from its k-point to the true top, and the gap of 6.5 eV is DD-RSH-CAM's by our DFT code. These values leave out spin–orbit coupling, which narrows the ground state's gap by 0.70 eV. DD-RSH-CAM's share of exact exchange falls from 100% at short range to 24% at long range, which is the inverse of the crystal's electronic permittivity, and is half way between at 0.3 Å.", "As the Fermi level rises through the gap, the defect's charge goes from +2 to 0. (+2/0) lies 4.32 eV above the valence-band top and 2.16 eV below the conduction-band bottom. It takes more than one electron at once (negative U), and there the charge +1 lies 0.67 eV higher. No negative state was found to be stable in the gap.", "Counting from the valence-band top, the study from r²SCAN's energies, in HSE06's gap of 5.3 eV, has (+2/0) at 3.16 eV. That puts (+2/0) 2.16 eV below HSE06's conduction-band bottom.", "At a charge of +2, its nearest P (at first 1.54 Å away) moves about 0.9 Å outwards. At a charge of 0, its nearest P (at first 1.54 Å away) moves about 0.15 Å inwards.", "At a charge of +2, DD-RSH-CAM leaves a force of 0.8 eV/Å, net of any in the perfect cell, on an atom, so that state might gain up to some tenths of an eV by relaxing.", "No run was made at a negative charge, since the search stops where PBEsol shows no level of the defect's own for more electrons, so such a state isn't ruled out.", "The remaining notes are on the crystal's structure and ground state.", "Without spin–orbit coupling, a wide gap in r²SCAN of an oxide of Bi is typically within about 10% of the measured edge of absorption."]}, "run_times": {"this_property": ["Our DFT code, r²SCAN DFPT permittivity and Born charges with their ground state (24 atoms, 36 k-points, further k-points of its own for the field's response): 30 s on 4 vCPUs (AMD EPYC).", "Our DFT code, RPA@r²SCAN dielectric matrix at one q-point with its ground state (24 atoms, 2 k-points, 1,239 empty bands, 150 eV screening cutoff): 39 s on 16 vCPUs (Intel Xeon).", "Our DFT code, DD-RSH-CAM single point (24 atoms, 3×3×3 k-mesh): 77 s on 16 vCPUs (Intel Xeon).", "Our DFT code, DD-RSH-CAM's screened stand-in single point with band energies (24 atoms, 3×3×3 k-mesh, bands at 4 k-points): 2.0 min on 16 vCPUs (Intel Xeon).", "Our DFT code, r²SCAN single point (24 atoms, 36 k-points): 11 s on 4 vCPUs (AMD EPYC).", "Our DFT code, HSE06 single point with band energies (24 atoms, 3×3×3 k-mesh, bands at 4 k-points): 81 s on 16 vCPUs (Intel Xeon).", "Our DFT code, r²SCAN single point with band energies (24 atoms, 72 k-points, bands at 4 k-points): 9 s on 16 vCPUs (Intel Xeon).", "Our DFT code, r²SCAN DFPT Γ-point phonons, permittivity and Born charges with their ground state (24 atoms, 36 k-points, further k-points of its own for the field's response): 58 s on 16 vCPUs (AMD EPYC).", "pydefect, finite-size charge corrections, 10 runs: 2 to 4 s each on 4 vCPUs, summing to 27 s.", "Its runs, timed or not, include those on the perfect crystal, and the semilocal search for the defect's structures."]}}